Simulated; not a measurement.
{"formula": "Mg2HgCdS4", "space_group": "I-42m", "property": "surface energy and band edges", "of": {"face": "(0 0 1)", "terminations": ["half a plane of HgCd, with 2 S at 1.52 Å beneath it as cut", "half a plane of HgCd, with 2 S at 1.52 Å beneath it as cut"]}, "method": {"name": "r²SCAN on a slab, with HSE06 for the band edges that are marked so", "program": "dft", "known_error": "In our tests on ten faces, ionisation energies were on average 0.4 eV off in HSE06 and 0.8 in r²SCAN, and up to 1.1 and 1.7 too low (MgO), and seven faces' affinities 0.3 and 0.4 eV off on average, and up to 0.9 and 1.2; the surface energy is untested."}, "notes": ["Those differ slightly, which adds to the error of any difference between the runs, and can by itself fail a check.", "The band edges are the crystal's own, and leave out the face's states in the gap, which either side may hold.", "The cut leaves half of one plane on each side, and a face that ends in a whole plane can have very different values.", "The cut breaks 5.9 Cd–S (2.54 Å) and 5.9 Hg–S (2.57 Å) bonds per nm², for the two new faces together.", "The slab's two sides end in the same planes, but their atoms may lie differently, so its energy and stress are their means, and any pair of numbers has one for each.", "The slab is bare and stoichiometric. A learned potential (PET-OMat) chose its cut and starting positions, from which r²SCAN relaxed it, with its middle held. A reconstruction may have been missed.", "The values leave out spin–orbit coupling.", "The remaining notes are on the crystal's structure and ground state.", "The gap in r²SCAN is typically 20 to 30% too narrow, by our tests."], "caution": "Some of these results are doubtful; see the notes after them.", "values": {"mean_surface_energy_J_per_m2": 0.67, "ionisation_energy_eV": [6.48, 6.56], "electron_affinity_eV": [4.45, 4.53], "ionisation_energy_hse06_eV": [6.83, 6.91], "electron_affinity_hse06_eV": [4.25, 4.33], "filled_surface_states_above_valence_top_eV": 0.36, "mean_tensile_surface_stress_averaged_over_directions_N_per_m": 0.1, "outer_atoms_move_out_from_slab_middle_A": [{"Cd": -1.37, "Hg": -1.32}, {"Hg": 1.78, "Cd": -1.06}]}, "structure": {"cell": {"a": 5.799, "c": 11.475}, "sites": [["Mg", "4d", 0, 0.5, 0.25], ["Hg", "2a", 0, 0, 0], ["Cd", "2b", 0, 0, 0.5], ["S", "8i", 0.2479, 0.2479, 0.3673]], "relaxed_in": "r²SCAN", "starting_structure": "a calculated one from the Alexandria database", "slab": {"atoms": 64, "thickness_A": 23.0, "surface_cell": {"a": 8.2, "b": 8.2, "gamma": 90.0}}}, "ground_state": {"method": "r²SCAN", "program": "dft", "energy_above_hull_meV_per_atom": 27, "magnetic_order": "none"}, "notes_on_the_results": {"notes": ["Relaxing forms new S–S bonds of 2.13 Å.", "It moves Hg atoms by up to 1.8 Å, so the values are of a face that has rearranged, and may no longer end as it was cut."]}, "run_times": {"this_property": ["The learned potential PET-OMat, first guess at the structure, which DFT may not use (8 atoms): 13 s on 4 vCPUs (AMD EPYC).", "The learned potential PET-OMat, screening and relaxations of candidate slabs, 3 runs (at most 128 atoms): from 43 s (1 face) to 4.2 min (13 faces) on 16 vCPUs, summing to 5.7 min.", "r²SCAN relaxation in a fixed cell, 5 runs (cell with vacuum): from 17 s (24 atoms, 9 k-points, 4 steps) to 56 s (72 atoms, 3 k-points, 5 steps) on 16 vCPUs (AMD EPYC), summing to 2.5 min.", "r²SCAN single point, 7 runs: from 20 s (40 atoms, 9 k-points, cell with vacuum) to 1.7 min (64 atoms, 49 k-points, cell with vacuum) on 16 vCPUs, summing to 5.7 min.", "r²SCAN single point, 7 runs: from 9 s (8 atoms, 54 k-points) to 48 s (48 atoms, 3 k-points, cell with vacuum) on 4 vCPUs (AMD EPYC), summing to 3.0 min.", "r²SCAN single point with band energies, 2 runs (cell with vacuum): 46 s (40 atoms, 9 k-points, bands at 13 k-points) and 2.5 min (72 atoms, 8 k-points, bands at 18 k-points) on 16 vCPUs (AMD EPYC).", "r²SCAN single point with band energies, 2 runs (8 atoms, bands at 1 k-point): 6 s (32 k-points) and 10 s (75 k-points) on 4 vCPUs (AMD EPYC).", "HSE06 single point with band energies (8 atoms, 75 k-points, bands at 1 k-point): 32 s on 16 vCPUs (AMD EPYC).", "HSE06 single point, 3 runs (cell with vacuum): from 2.8 min (24 atoms, 4 k-points) to 38 min (48 atoms, 3 k-points) on 16 vCPUs (AMD EPYC), summing to 64 min.", "r²SCAN relaxation in a fixed cell, 2 runs (4 k-points, cell with vacuum): 3.7 min (64 atoms, 6 steps) and 3.8 min (48 atoms, 7 steps) on 16 vCPUs (AMD EPYC).", "r²SCAN single point, 2 runs (9 k-points, cell with vacuum): 50 s (48 atoms) and 1.7 min (64 atoms) on 16 vCPUs (AMD EPYC).", "r²SCAN single point (48 atoms, 4 k-points, cell with vacuum): 1.7 min on 4 vCPUs (AMD EPYC).", "r²SCAN single point with band energies (64 atoms, 9 k-points, bands at 16 k-points, cell with vacuum): 6.4 min on 16 vCPUs (AMD EPYC).", "Together these used 27 vCPU-hours.", "These runs were for 4 cuts of its faces together."]}}